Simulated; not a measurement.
{"formula": "Au3Sn2Bi3", "space_group": "Cmcm", "property": "Mössbauer parameters", "of": {"nucleus": "197Au"}, "method": {"name": "r²SCAN+rVV10", "program": "dft", "known_error": "Those of linear gold(I) were 11 to 38% too small, and those of square-planar gold(III) up to 1.9 mm/s off, most of all where the measured one is near zero."}, "notes": ["Spin–orbit coupling is left out, which can move the gradients at and beside Au, Sn and Bi. In our tests it moved some heavy elements' by next to nothing, and Bi's in Bi₂Se₃ by over half.", "The line was fitted to shifts from −1.47 to +2.45 mm/s, so one outside that range may be further off."], "structure": {"cell": {"a": 4.159, "b": 12.797, "c": 15.029}, "sites": [["Au", "4c", 0, 0.1624, 0.25], ["Au", "8f", 0, 0.1031, 0.5372], ["Sn", "8f", 0, 0.2672, 0.0913], ["Bi", "4c", 0, 0.9228, 0.25], ["Bi", "8f", 0, 0.45, 0.6178]], "relaxed_in": "r²SCAN+rVV10", "starting_structure": "a calculated one from the Alexandria database"}, "values": {"sites": {"Au1": {"isomer_shift_mm_per_s": null, "quadrupole_splitting_mm_per_s": 1.49, "Vzz_1e21_V_per_m2": 13.8, "asymmetry": 0.3, "Vzz_axis": "along a"}, "Au2": {"isomer_shift_mm_per_s": null, "quadrupole_splitting_mm_per_s": -1.35, "Vzz_1e21_V_per_m2": -12.4, "asymmetry": 0.37, "Vzz_axis": "at 50° to its shortest bond (to Sn)"}}}, "ground_state": {"method": "r²SCAN+rVV10", "program": "dft", "energy_above_hull_meV_per_atom": 85, "magnetic_order": "none"}, "notes_on_the_results": {"notes": ["The parameters are for atoms at rest. Velocities are for the γ ray of 77.3 keV. The splitting has the sign of eQVzz, for the ground level's tabulated quadrupole moment Q of +547 mb (Stone, IAEA, INDC(NDS)-0833, 2021). A site's number counts its element's sites in the structure's order.", "At Au1 the isomer shift comes out as +3.04 mm/s.", "At Au2 the isomer shift comes out as +3.12 mm/s.", "By Löwdin's projections in the DFT code, Au1's d orbitals hold 9.69 electrons, and dxy + dx²−y² − (dxz + dyz)/2 − dz² is −0.07, with z along the axis of Vzz; Au2's d orbitals hold 9.62 electrons, and dxy + dx²−y² − (dxz + dyz)/2 − dz² is +0.01, with z along the axis of Vzz. These counts move charge from anions to cations, so they compare only between sites with like neighbours, and to about 0.03 electron. A positive imbalance makes Vzz more positive, but uneven p orbitals, which aren't counted, often outweigh it.", "The isomer shift is against a source in Pt, from the density at the nucleus by a straight line that is fitted to the measured shifts of 12 sites. It misses those by nearly a fifth of their range, so the shift isn't given as a value."]}, "run_times": {"this_property": ["r²SCAN+rVV10 single point with electric field gradients (16 atoms, 450 k-points): 2.4 min on 4 vCPUs (Intel Xeon).", "r²SCAN+rVV10 single point with electric field gradients on a coarser k-mesh as a check (16 atoms, 216 k-points): 44 s on 4 vCPUs (Intel Xeon).", "r²SCAN+rVV10 single point (16 atoms, 240 k-points): 34 s on 16 vCPUs (Intel Xeon).", "Together these used 21 vCPU-minutes."]}}